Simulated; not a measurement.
{"formula": "CaMgSiO4", "space_group": "Pnma", "property": "the elastic constants, and the bulk, shear and Young's moduli", "method": {"name": "small strains, starting from the crystal as relaxed in MS2", "program": "VASP 6.6.1", "run_in": "MS2", "as_run": ["VASP strained the relaxed crystal, in MS2."], "in_general": "The cell is strained slightly along each independent direction, its atoms are relaxed, and the elastic constants are read from the stresses, in the ground state's own method and magnetic order. The moduli are Hill's means for a dense polycrystal at 0 K. They say how a perfect crystal gives at first, and nothing of when it yields or breaks. Our DFT code, VASP or ABINIT gives the forces and stresses, and our own scripts fit the constants to them. Outside our DFT code they also relax the atoms, and they correct VASP's stress for its cutoff."}, "notes": ["VASP strained the relaxed crystal, in MS2."], "values": {"bulk_modulus_in_GPa": 109, "shear_modulus_in_GPa": 58, "Young's_modulus_in_GPa": 148}, "structure": {"cell": {"a": 11.104, "b": 6.36, "c": 4.808}, "sites": [["Ca", "4c", 0.2237, 0.25, 0.4782], ["Mg", "4a", 0, 0, 0], ["Si", "4c", 0.4199, 0.25, 0.9109], ["O", "4c", 0.0522, 0.25, 0.7486], ["O", "4c", 0.4232, 0.25, 0.2476], ["O", "8d", 0.1466, 0.5445, 0.2722]], "relaxed_in": "MS2", "starting_structure": "a measured one from the Crystallography Open Database"}, "notes_on_the_results": {"notes": ["Elastic constants in GPa (atoms relaxed under strains of about 1%, x along a and y in the plane of a and b): C₁₁ = 155, C₁₂ = 78.5, C₁₃ = 60.6, C₂₂ = 186, C₂₃ = 72.7, C₃₃ = 228, C₄₄ = 62.3, C₅₅ = 61.9, C₆₆ = 50.8.", "A polycrystal, by Hill's mean: bulk modulus 109 GPa, shear modulus 57.9 GPa, Young's modulus 148 GPa, Poisson's ratio 0.27."]}, "run_times": {"this_calculation": ["The learned potential PET-OMat, finite-difference Hessian to precondition DFT's relaxation, 7 runs (28 atoms): 12 to 15 s each on 4 vCPUs (AMD EPYC), summing to 1.7 min.", "VASP, MS2 relaxation in a fixed cell for the elastic constants, 7 runs (28 atoms, 60 k-points): from 6.7 min (2 steps) to 22 min (3 steps) on 16 vCPUs (AMD EPYC), summing to 77 min.", "Together these used 21 vCPU-hours."]}}